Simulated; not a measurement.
{"formula": "Ni2MnRhO6", "space_group": "R3", "property": "magnetic ground state among collinear orders", "method": {"name": "r²SCAN+U (U = 2.4 eV on Ni and 1.7 eV on Mn)", "program": "dft", "known_error": "On oxides and halides with a U in our tests, it told rightly whether a magnet has a net moment or is an antiferromagnet in 158 of 184, missed measured ordered moments by 0.3 μB on average, and gave an order to 10 of 11 that really have none. Its competing phases and elements may have used any of our builds. Put on one zero, their energies agreed within 0.13 meV per atom in nine of ten, but about one magnetic run in fifty ended in another state."}, "notes": ["The moments are spins alone, and a site's is that within a sphere whose radius is about 0.4 of its atom's shortest bond. That holds only a third to three quarters of a 4d or 5d ion's spin.", "A label such as Ni1 counts that element's sites, in the structure's order.", "The polarisation is averaged over about 0.1 eV."], "caution": "Some of these results are doubtful; see the notes after them.", "structure": {"cell": {"a": 5.004, "c": 13.506}, "sites": [["Ni", "3a", 0, 0, 0], ["Ni", "3a", 0, 0, 0.4989], ["Mn", "3a", 0, 0, 0.1995], ["Rh", "3a", 0, 0, 0.6983], ["O", "9b", 0.032, 0.6834, 0.2674], ["O", "9b", 0.0379, 0.3614, 0.77]], "relaxed_in": "r²SCAN+U (U = 2.4 eV on Ni and 1.7 eV on Mn)", "starting_structure": "a calculated one from the Alexandria database"}, "values": {"magnetic_order": "ferrimagnetic", "kind_of_order_is_decided_in_this_method": true, "net_moment_μB_per_formula_unit": 6.0, "magnetisation_T": 0.72, "site_moments_μB": {"Ni1": 1.58, "Ni2": 1.55, "Mn": 2.91, "Rh": -0.34, "O2": -0.06}, "spin_polarisation_at_fermi_level_percent": 100, "whole_band_gap_of_the_insulating_spin_eV": 2.07, "list_of_orders": [{"order": "parallel spins on Ni1, Ni2 and Mn with Rh opposed", "energy_meV_per_magnetic_atom": 0}, {"order": "Mn opposed to Ni (spins opposed in all of the Mn–Ni1 pairs at 2.69 Å, all of the Mn–Ni2 pairs at 2.92 Å, all of the Mn–Ni1 pairs at 3.41 Å and none of the Ni1–Ni2 pairs at 3.65 Å)", "energy_meV_per_magnetic_atom": 14.7}, {"order": "spins opposed in all of the Mn–Ni1 pairs at 2.69 Å, none of the Mn–Ni2 pairs at 2.92 Å, all of the Mn–Ni1 pairs at 3.41 Å and all of the Ni1–Ni2 pairs at 3.65 Å", "energy_meV_per_magnetic_atom": 21}]}, "ground_state": {"method": "r²SCAN+U", "program": "dft", "energy_above_hull_meV_per_atom": 87}, "notes_on_the_results": {"notes": ["By their coarse meshes of k-points, the list's energies can be several meV off.", "This is the lowest state found from 33 collinear starts. The list's distances and energies, per Ni or Mn atom, are from rougher runs with fewer k-points, on the structure relaxed from parallel spins. With the two compared states relaxed and with the full k-points, the best other state whose large spins aren't parallel lies 10.2 meV per Ni or Mn atom higher. The list leaves out further states, from +26 up.", "The electrons with a U may settle in several states, and this is the lowest that a search found in this cell.", "It is a half-metal, with its gap in the minority spin.", "The crystal comes out as a metal with its U, which suits insulators: a U favours moments, and an order of charges or orbitals that would open a gap can be missed.", "The ground state leaves out spin–orbit coupling, which is strong on Rh, and can change or remove the moments, and with them the order and any gap."]}}